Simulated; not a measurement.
{"formula": "CrFe2Pt", "space_group": "I4/mmm", "property": "optical response and colour of a metal", "method": {"name": "r²SCAN", "program": "dft", "known_error": "In our tests on 21 metals, its reflectance near 633 nm missed the measured one by 4 percentage points in the median, but by 19 to 28 in copper, TiN and AuAl₂, and in an earlier test by 38 in VN."}, "notes": ["The spectrum is that of independent particles, without local fields or spin–orbit coupling. The free electrons' damping isn't calculated, but taken as 0.1 eV. The transitions between bands are smeared by 0.1 eV, and their lifetimes, which would smooth peaks and dips, are left out.", "A reflectance is a flat surface's at normal incidence, and the colour is that of its mirror reflection in daylight. They and ε are means over polarisations. The film is free-standing and has that mean ε, and the sunlight is AM1.5G. The sphere is far smaller than the wavelength, and a value for a range is a mean over photon energy.", "These are the figures of the magnetic order that is given, and can change much with that order. The plasma energy and colour can be far off if the moments are false.", "The lowest plasmon is taken as the first energy at which ε₁ rises through zero with an ε₂ under 2, or under 5 if that zero is sharp. The strongest peak of energy loss can lie far higher. Over 8 eV ε₁ often grazes zero, so the plasmon can be many eV wide, and another zero could have counted. Its energy hasn't been tested against measurement.", "The remaining notes are on the crystal's structure and ground state.", "r²SCAN puts the magnetic metals Cr, Fe and Co too low in energy beside many of their compounds, so one that has been made can seem unstable, most of all where that element is among its competing phases.", "r²SCAN can give a metal moments that are too large, or that the real one lacks, and can choose the wrong order."], "caution": "The crystal's structure or ground state is in some doubt; see the notes after the results.", "structure": {"cell": {"a": 3.713, "c": 7.711}, "sites": [["Cr", "2a", 0, 0, 0], ["Fe", "4d", 0, 0.5, 0.25], ["Pt", "2b", 0, 0, 0.5]], "relaxed_in": "r²SCAN", "starting_structure": "a calculated one from the Alexandria database"}, "values": {"unscreened_plasma_energy_of_free_electrons_eV": 5.26, "least_unscreened_plasma_energy_over_polarisations_eV": 5.11, "polarisation_of_plasmon_and_onset": "none, as they are those of the mean ε", "lowest_plasmon_eV": 11.27, "interband_onset_eV": null, "reflectance_percent": {"450 nm": 57, "550 nm": 57, "633 nm": 58, "650 nm": 58}, "permittivity_at_633_nm": {"ε1": 3.9, "ε2": 31}, "interband_ε2": {"0.5 eV": 8.8, "0.75 eV": 9.8, "1 eV": 14, "1.25 eV": 22, "1.5 eV": 31, "2 eV": 30, "3 eV": 25, "5 eV": 7.3}, "colour_CIELAB": {"L*": 80, "a*": 1, "b*": 0, "C*": 1}, "sunlight_absorbed_by_an_opaque_piece_percent": 42, "daylight_through_a_10_nm_film_percent": 16, "width_of_hyperbolic_range_eV": 0.0, "absorption_of_a_small_sphere_in_water_um2_per_um3": {"400 to 700 nm": 9.6, "700 to 1350 nm": 4.0}, "mean_interband_ε2_from_800_to_2500_nm": 17}, "ground_state": {"method": "r²SCAN", "program": "dft", "energy_above_hull_meV_per_atom": 41, "magnetic_order": "ferrimagnetic"}, "notes_on_the_results": {"notes": ["The free electrons' plasma energy is 5.26 eV (5.1 across c and 5.6 along c). The mean ε₁ first rises through zero at 0.90 eV, but with an ε₂ of 15 that is too damped to count as a plasmon. The lowest zero that is sharp, or has little loss, is the plasmon at 11.27 eV.", "Up to 8 eV, the mean ε₂ of the transitions between bands has a local peak of 34 at 1.7 eV. It is already over 1 at 0.3 eV, the lowest energy that is looked at, so no onset is given. A clear window, in which it stays under 1 just above the plasmon, is looked for only where the plasmon lies under 5 eV.", "At 633 nm, by axis, ε is 1.3 + 37i across c and 9.1 + 19i along c. Depending on the polarisation, it reflects 63% across c and 48% along c, a contrast of 14 points by the unrounded values.", "Between 0.5 and 5 eV, a small sphere of it in water absorbs with its most prominent peak at 0.84 eV, where its cross-section for each volume is 5.5 μm² per μm³ and ε is −0.85 + 13i for the polarisation that absorbs most. By 5 eV that cross-section has risen further, to 70. The sphere's plasmon needs ε₁ near −3.5 and a small ε₂.", "From 2.00 eV to 2.99 eV, ε₁ is negative for one polarisation and positive for another, and that is the widest of several such stretches. But to count as hyperbolic it has to be larger in size than ε₂ in both, and no such range is 0.05 eV wide. Within that stretch it comes nearest at 2.87 eV, where ε is −3.9 + 22i across c and 6.0 + 31i along c.", "The remaining notes are on the crystal's structure and ground state.", "Another structure of this formula, one from Alexandria in space group P4/mmm, lies 13 meV per atom below the crystal."]}, "run_times": {"this_property": ["r²SCAN single point with independent-particle optics (4 atoms, 3,888 k-points, 972-point k-mesh for the optics, 72 bands, k·p interpolation between the k-points, spin-polarised): 84 s on 4 vCPUs (AMD EPYC)."]}}